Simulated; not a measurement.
{"formula": "Fe2Ga3", "space_group": "P-3m1", "property": "electric field gradients and quadrupole couplings", "method": {"name": "r²SCAN", "program": "dft", "known_error": "In our tests on 74 crystals, none a known magnet or with a U, 83 quadrupole couplings lay typically 10% from the measured ones, but small ones can be far off, and in four salts with nearly degenerate d orbitals Fe's Mössbauer splittings were mostly 1.6 to 3 times too large."}, "notes": ["The gradients are for atoms at rest. Vzz is the tensor's principal value of largest size. A coupling is the size of eQVzz/h, for the isotope's tabulated quadrupole moment Q (Stone, IAEA, INDC(NDS)-0833, 2021). A site's number counts its element's sites in the structure's order.", "The gradients are those of the magnetic state, whose order, uneven filling of the orbitals or slight distortion can give a site a gradient or an asymmetry that the structure's symmetry forbids. Where it makes a site's atoms differ, the largest is given. An NQR line leaves out the hyperfine field of that order, which would split it.", "The remaining notes are on the crystal's structure and ground state.", "r²SCAN puts the magnetic metals Cr, Fe and Co too low in energy beside many of their compounds, so one that has been made can seem unstable, most of all where that element is among its competing phases.", "r²SCAN can give a metal moments that are too large, or that the real one lacks, and can choose the wrong order."], "caution": "Some of these results are doubtful; see the notes after them.", "structure": {"cell": {"a": 4.147, "c": 4.938}, "sites": [["Fe", "2d", "1/3", "2/3", 0.1043], ["Ga", "1a", 0, 0, 0], ["Ga", "2d", "1/3", "2/3", 0.6142]], "relaxed_in": "r²SCAN", "starting_structure": "a calculated one from the Alexandria database"}, "values": {"sites": {"Fe": {"Vzz_1e21_V_per_m2": 0.6, "asymmetry": 0.0}, "Ga1": {"Vzz_1e21_V_per_m2": 18.3, "asymmetry": 0.0, "Vzz_axis": "along c", "isotope": "69Ga", "quadrupole_coupling_size_MHz": 75.7, "highest_NQR_line_MHz": 37.9}, "Ga2": {"Vzz_1e21_V_per_m2": -8.82, "asymmetry": 0.0, "Vzz_axis": "along c (towards a neighbouring Fe)", "isotope": "69Ga", "quadrupole_coupling_size_MHz": 36.5, "highest_NQR_line_MHz": 18.2}}}, "ground_state": {"method": "r²SCAN", "program": "dft", "energy_above_hull_meV_per_atom": 9, "magnetic_order": "antiferromagnetic", "kind_of_order_is_decided_in_this_method": false}, "notes_on_the_results": {"notes": ["By Löwdin's projections, Ga1's p orbital along the axis of Vzz holds 0.51 electrons, and the two across it 0.89 each on average; Ga2's p orbital along the axis of Vzz holds 0.90 electrons, and the two across it 0.71 each on average. These counts move charge from anions to cations, so they compare only between sites with like neighbours, and to about 0.03 electron. In our tests such counts followed large changes of a gradient, but not always those of about 10%.", "At Fe, a coarser mesh of k-points may change the gradient by up to a quarter, or by 0.04 × 10²¹ V/m² where it is small.", "The remaining notes are on the crystal's structure and ground state.", "The magnetic order is undecided, since the lowest states are too close to rank with confidence."]}, "run_times": {"this_property": ["r²SCAN single point with electric field gradients, 2 runs (10 atoms, spin-polarised): 35 s (1,575 k-points) and 1.8 min (3,087 k-points) on 16 vCPUs (AMD EPYC).", "r²SCAN single point (10 atoms, 576 k-points, spin-polarised): 21 s on 16 vCPUs (AMD EPYC).", "Together these used 44 vCPU-minutes."]}}